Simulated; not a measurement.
{"material": "amorphous InGaZnO₄", "defect": "interstitial Cl", "method": "These results are calculated by density functional theory, in the hybrid HSE06 unless a key names another functional. The film is modelled by 6 periodic cells, with no surface, which were chosen from 8 for a low energy and a wide gap. First the learned potential PET-MAD-S 1.6 quenched them from the melt at about 60 K/ps, with springs to keep hot anions from pairing. r²SCAN then aged each by keeping whichever of over 100 local disturbances lowered it, and r²SCAN+rVV10 relaxed it to zero stress. Plain r²SCAN then relaxed its atoms once more. Each site is a random hollow of a cell. The film only relaxes about the defect, and isn't melted or annealed with it, so an impurity that was there during growth may be bonded otherwise. The search can move the defect by a bond or more, and to another place at each charge. Our plane-wave PAW DFT code relaxed each charge at fixed volume and spin, first in r²SCAN (500 eV) from distorted starts and from the neighbouring charges' structures, and then in HSE06 (450 eV) from the best of those, at the k-point (¼, ¼, ¼), with Γ too for the band edges. Spin–orbit coupling and zero-point motion are left out. Charged cells have Kumagai and Oba's correction, and vertical levels that of Gake et al., both in our own code, with the film's dielectric constants from perturbation theory in r²SCAN, at Γ in one to three of its cells.", "known_error": "In our tests, mostly on vacancies, H and main-group guests in oxides and nitrides, a site's thermodynamic level in HSE06 moved by 0.05 eV in VASP at the same structures (root mean square), by 0.2 in a cell four times as large, and by 0.2 with 60% more starts, which moved a mean of six sites by 0.1. Most hardly moved, and a few by 1 eV or more. Those starts moved HSE06's vertical levels by 0.4 eV, and formation energies in both HSE06 and r²SCAN by 0.2, apart from two sites in Si₃N₄. Where we compared them, HSE06's gaps of such cells lay from about 1.5 eV under measured ones (SiO₂ and AlN) to about 1 over (Nb₂O₅), so whether a level near an edge is in a real film's gap isn't settled.", "check_against_measurements": "In HSE06, eleven vertical levels in amorphous oxides were 0.9 eV from measured absorption, photoemission and detrapping energies (root mean square), which misses our bar of 0.6, though an absorption also has the attraction that these leave out. The error in a change was 1.2 eV, against 2.1 for predicting none. HSE06's thermodynamic levels in two silicate glasses failed against redox potentials in melts: under 80% of pairs were in order, and changes were worse than predicting none. A melt compensates each charge and these cells don't, and the errors follow the defect's charge, by about 1 eV for each unit.", "definitions": "A level is the Fermi level at which two relaxed charges are equal in energy, whatever barrier lies between them. A vertical level keeps the atoms of its first charge, and has no attraction between electron and hole. Each method's edges are its own highest filled and lowest empty levels of the same cell with nothing added. They can be tail states, and they and the film's own traps can lie on the miscoordinated atoms that a fast quench leaves. U is the level at which a charge gains an electron less that at which it loses one. It is given only at sites where every carrier is on or beside the defect, so its mean needn't be the difference of the mean levels. A carrier counts as spread if under about half of it lies in a sphere of 15 atoms' volume. So small a cell can't hold a shallow, hydrogen-like state. A state with no unpaired electron is spin-restricted. Each method has its own state of each charge, which is the lowest that it found, except that one with a spread carrier has to be 0.7 eV lower to count, and one with a carrier trapped elsewhere 0.5 eV. Charges that weren't tried can be lower, as the film itself can trap further carriers. A bond is any contact within 0.45 Å of the covalent radii's sum that no third atom bridges at over 80°. Formation energies have the Fermi level at the method's own valence edge, and exchange atoms with Cl₂ molecules. They leave out what the glass itself gained, where undoing the defect shows a gain. An atom's spin or share is that in its Voronoi cell.", "charges_tried": ["+1", "0", "−1"], "site": "1 of 6", "place_angstrom": [0.1, 0.17, 2.99], "the_host_cells_atoms_by_number_of_bonds_in_r2scan": {"Ga": {"4": 6, "5": 8, "6": 1}, "In": {"5": 6, "6": 9}, "O": {"2": 1, "3": 20, "4": 38, "5": 1}, "Zn": {"4": 11, "5": 3, "6": 1}}, "structure_before_relaxing_made_from_the_r2scan_host": {"lattice_angstrom": [[10.942, -0.154, -0.306], [-0.154, 10.827, 0.158], [-0.302, 0.157, 10.75]], "positions_angstrom": {"Ga1": [3.92, 10.62, 8.98], "Ga2": [4.67, 2.75, 1.48], "Ga3": [8.18, 0.43, 5.32], "Ga4": [5.01, 9.77, 6.33], "Ga5": [0.41, 10.18, 9.8], "Ga6": [4.98, 7.7, 8.51], "Ga7": [7.88, 6.59, 10.1], "Ga8": [2.89, 10.76, 1.01], "Ga9": [5.82, 5.01, 3.67], "Ga10": [0.45, 5.38, 10.34], "Ga11": [8.26, 3.6, 6.56], "Ga12": [8.92, 6.56, 2.73], "Ga13": [6.26, 7.88, 3.9], "Ga14": [7.44, 6.81, 6.64], "Ga15": [8.37, 9.06, 1.46], "In16": [-0.2, 1.94, 5.29], "In17": [5.55, 2.37, 5.08], "In18": [5.66, 10.84, 2.97], "In19": [5.35, 5.43, 0.11], "In20": [1.69, 7.91, 7.05], "In21": [1.86, 0.28, 6.72], "In22": [2.35, 1.67, 3.27], "In23": [3.07, 6.03, 2.58], "In24": [0.12, 4.09, 2.6], "In25": [2.75, 7.51, -0.29], "In26": [2.45, 4.02, 5.53], "In27": [0.57, 8.9, 2.4], "In28": [7.82, 9.44, 8.82], "In29": [8.68, 3.73, 10.2], "In30": [10.15, 1.23, 0.97], "O31": [9.84, 9.07, 9.24], "O32": [10.08, 5.34, 3.38], "O33": [4.79, 6.64, 4.02], "O34": [7.09, 9.92, 10.76], "O35": [3.82, 6.34, 9.24], "O36": [3.52, 3.52, 7.54], "O37": [9.29, 3.31, 8.1], "O38": [1.39, 9.42, 11.23], "O39": [9.79, 8.13, 3.26], "O40": [4.58, 4.26, 5.17], "O41": [9.6, 5.67, 9.81], "O42": [1.33, 4.12, 9.21], "O43": [6.87, 3.57, 4.03], "O44": [8.33, 0.29, 7.45], "O45": [0.33, 1.56, 7.42], "O46": [2.93, 1.9, 1.26], "O47": [1.66, 6.07, 0.93], "O48": [4.3, 7.04, 1.15], "O49": [4.81, 9.42, 4.46], "O50": [6.53, 3.07, 7.01], "O51": [3.78, 11.0, 7.17], "O52": [2.11, 4.25, 3.4], "O53": [8.77, 2.26, 5.42], "O54": [2.21, -0.34, 2.62], "O55": [9.93, 10.03, 1.48], "O56": [2.04, 1.89, 5.3], "O57": [8.43, 5.36, 6.09], "O58": [6.29, 0.52, 5.81], "O59": [7.02, 4.96, 10.36], "O60": [2.82, 0.84, 9.75], "O61": [5.72, 6.28, 7.21], "O62": [6.14, 7.41, 10.08], "O63": [4.22, 3.69, 10.53], "O64": [6.76, 8.94, 2.45], "O65": [2.45, 5.96, 6.43], "O66": [1.06, 6.87, 9.0], "O67": [7.18, 8.17, 5.47], "O68": [4.83, 4.52, 2.15], "O69": [5.95, 9.24, 7.88], "O70": [6.26, 1.79, 1.43], "O71": [7.18, 6.3, 3.23], "O72": [4.48, 1.68, 3.42], "O73": [1.47, 9.47, 5.53], "O74": [0.13, 1.08, 10.25], "O75": [8.47, 7.42, 11.72], "O76": [7.66, 0.65, 3.5], "O77": [-0.36, 7.47, 6.56], "O78": [9.75, 10.63, 5.23], "O79": [3.97, 8.96, 9.68], "O80": [1.44, 9.65, 8.36], "O81": [11.18, 1.84, 2.84], "O82": [5.44, 1.08, 9.13], "O83": [4.58, 10.18, 1.33], "O84": [0.31, 4.06, 5.92], "O85": [2.0, 7.68, 3.3], "O86": [8.15, 7.33, 8.29], "O87": [9.11, 3.06, 1.6], "O88": [3.84, 8.24, 6.88], "O89": [8.72, 1.49, -0.64], "O90": [0.32, 3.55, 0.58], "Zn91": [0.23, 3.51, 7.78], "Zn92": [1.79, 2.4, -0.31], "Zn93": [9.68, 1.3, 8.42], "Zn94": [5.19, 4.44, 7.19], "Zn95": [7.72, 2.47, 2.73], "Zn96": [6.65, 0.99, 10.67], "Zn97": [2.66, 5.19, 8.29], "Zn98": [6.65, 1.21, 7.69], "Zn99": [10.31, 8.85, 5.02], "Zn100": [5.57, 8.6, 0.63], "Zn101": [10.29, 5.62, 5.32], "Zn102": [4.0, 2.49, 9.1], "Zn103": [2.89, 9.17, 4.14], "Zn104": [4.2, 6.64, 5.83], "Zn105": [10.15, 7.34, 8.29], "Cl106": [0.1, 0.17, 2.99]}}, "gap_in_hse06_ev": 2.77, "gap_in_r2scan_ev": 1.57, "levels": [{"charges": "+1/0", "above_valence_edge_in_hse06_ev": 2.01, "below_conduction_edge_in_hse06_ev": 0.76, "above_valence_edge_in_r2scan_ev": 0.93}, {"charges": "0/−1", "above_valence_edge_in_hse06_ev": 1.6, "below_conduction_edge_in_hse06_ev": 1.17, "above_valence_edge_in_r2scan_ev": 0.82}, {"charges": "+1/−1", "above_valence_edge_in_hse06_ev": 1.81, "below_conduction_edge_in_hse06_ev": 0.96, "above_valence_edge_in_r2scan_ev": 0.88}], "vertical_levels": [{"from_charge": "0", "to_charge": "+1", "above_valence_edge_in_hse06_ev": -0.26, "below_conduction_edge_in_hse06_ev": 3.03, "notes_on_hse06": ["Here it lies within the valence band."]}, {"from_charge": "0", "to_charge": "−1", "above_valence_edge_in_hse06_ev": 3.36, "below_conduction_edge_in_hse06_ev": -0.59, "notes_on_hse06": ["Here it lies within the conduction band."]}], "u_by_charge_in_hse06_ev": {"0": -0.41}, "states_in_hse06": [{"charge": "+1", "unpaired_electrons": 0, "carriers": "on or beside the defect", "lowest_of_the_charges_tried_at_fermi_levels": "below 1.81 eV", "formation_energy_in_hse06_ev": -0.23, "formation_energy_in_r2scan_ev": 0.37, "correction_included_in_hse06_ev": 0.31, "bonds_of_the_added_Cl": "O at 1.62, Zn at 2.46, In at 2.75 Å", "new_bonds_between_anions": ["O76–Cl106 at 1.62 Å"], "unpaired_electrons_tried_in_either_method": [0, 2], "starts": {"HSE06": 2, "r²SCAN": 22}, "largest_force_ev_per_angstrom": 0.013, "relaxed_positions_of_atoms_that_moved_over_0.15_angstrom": {"Ga3": [8.19, 0.39, 5.83], "Ga12": [8.92, 6.13, 2.45], "Ga13": [6.47, 7.79, 3.86], "Ga15": [8.5, 8.92, 1.57], "In18": [5.48, 10.77, 3.01], "In24": [0.23, 4.23, 2.57], "In28": [7.77, 9.37, 8.95], "In30": [10.44, 1.11, 0.88], "O32": [10.4, 5.59, 3.39], "O39": [9.58, 8.12, 3.08], "O44": [8.24, 0.36, 7.76], "O53": [8.75, 2.19, 5.61], "O55": [10.09, 9.92, 1.33], "O58": [6.28, 0.56, 6.0], "O59": [6.96, 4.92, 10.1], "O67": [7.52, 8.08, 5.37], "O76": [7.42, 0.48, 3.89], "O78": [9.61, 10.52, 5.41], "O82": [5.41, 1.08, 9.3], "O87": [8.96, 4.28, 1.63], "O89": [8.73, 1.68, -0.12], "O90": [0.24, 3.41, 0.63], "Zn95": [7.62, 3.09, 2.27], "Zn98": [6.53, 1.32, 7.83], "Zn99": [9.57, 8.63, 4.99], "Cl106": [-2.28, 1.14, 3.28]}}, {"charge": "0", "unpaired_electrons": 1, "carriers": "on or beside the defect", "formation_energy_in_hse06_ev": 1.78, "formation_energy_in_r2scan_ev": 1.3, "bonds_of_the_added_Cl": "Zn at 2.38, In at 2.45 Å", "atoms_with_most_spin": [{"atom": "O76", "spin": 0.66, "from_the_added_atom_angstrom": 2.2, "bonds": "Ga at 1.94, In at 2.06, In at 2.42 Å"}, {"atom": "Cl106", "spin": 0.15}, {"atom": "O58", "spin": 0.13, "from_the_added_atom_angstrom": 4.3, "bonds": "Ga at 1.95, Zn at 1.98, Ga at 2.02, In at 2.10 Å"}], "other_minima": [{"uncorrected_energy_over_this_in_hse06_ev": 0.2, "unpaired_electrons": 1}], "unpaired_electrons_tried_in_either_method": [1], "starts": {"HSE06": 2, "r²SCAN": 22}, "largest_force_ev_per_angstrom": 0.027, "relaxed_positions_of_atoms_that_moved_over_0.15_angstrom": {"Ga3": [8.18, 0.43, 5.77], "Ga4": [4.9, 9.85, 6.44], "Ga12": [8.87, 6.01, 2.38], "Ga13": [6.5, 7.77, 3.85], "Ga15": [8.54, 8.92, 1.57], "In17": [5.69, 2.31, 5.04], "In18": [5.51, 10.75, 3.0], "In24": [0.27, 4.22, 2.57], "In30": [10.42, 1.09, 0.9], "O32": [10.38, 5.6, 3.34], "O39": [9.61, 8.2, 3.08], "O44": [8.27, 0.35, 7.71], "O49": [4.76, 9.49, 4.59], "O51": [3.71, 11.05, 7.32], "O55": [10.16, 9.83, 1.14], "O58": [6.2, 0.59, 6.14], "O59": [6.97, 4.91, 10.09], "O67": [7.54, 8.08, 5.36], "O71": [7.22, 6.17, 3.17], "O75": [8.42, 7.28, 11.63], "O76": [7.12, 0.57, 4.15], "O78": [9.62, 10.55, 5.38], "O82": [5.44, 1.08, 9.32], "O87": [8.94, 4.19, 1.64], "O89": [8.79, 1.62, -0.36], "Zn95": [7.67, 2.93, 2.37], "Zn96": [6.75, 0.94, 10.81], "Zn98": [6.6, 1.39, 7.9], "Zn99": [9.6, 8.67, 4.98], "Cl106": [-2.25, 0.95, 2.93]}}, {"charge": "−1", "unpaired_electrons": 0, "lowest_of_the_charges_tried_at_fermi_levels": "above 1.81 eV", "formation_energy_in_hse06_ev": 3.39, "formation_energy_in_r2scan_ev": 2.12, "correction_included_in_hse06_ev": -0.05, "bonds_of_the_added_Cl": "In at 2.45, Zn at 2.52, In at 2.85 Å", "other_minima": [{"uncorrected_energy_over_this_in_hse06_ev": 0.29, "unpaired_electrons": 0}], "unpaired_electrons_tried_in_either_method": [0], "starts": {"HSE06": 2, "r²SCAN": 13}, "largest_force_ev_per_angstrom": 0.011, "relaxed_positions_of_atoms_that_moved_over_0.15_angstrom": {"Ga1": [3.75, 10.61, 9.02], "Ga3": [8.06, 0.41, 5.51], "Ga11": [8.3, 3.45, 6.7], "Ga12": [8.83, 6.5, 2.61], "Ga13": [6.26, 7.79, 3.73], "Ga14": [7.43, 6.59, 6.66], "Ga15": [8.37, 9.04, 1.25], "In16": [-0.14, 2.19, 5.25], "In24": [0.19, 4.23, 2.54], "In27": [0.48, 8.98, 2.6], "In28": [7.94, 9.5, 8.38], "O34": [7.1, 9.88, 10.59], "O39": [9.64, 8.04, 3.23], "O44": [8.13, 0.7, 7.73], "O49": [4.96, 9.33, 4.48], "O52": [2.1, 4.42, 3.45], "O57": [8.49, 5.18, 6.17], "O58": [6.16, 0.56, 5.88], "O67": [7.38, 7.59, 5.16], "O71": [7.03, 6.21, 2.84], "O73": [1.94, 9.49, 5.57], "O76": [7.65, 0.65, 3.65], "O78": [8.56, 9.69, 6.3], "O81": [11.3, 2.03, 2.79], "O82": [5.27, 1.06, 9.26], "O89": [8.74, 1.56, -0.43], "Zn93": [9.65, 1.35, 8.62], "Zn98": [6.35, 1.28, 7.76], "Zn99": [9.32, 8.42, 5.12], "Zn103": [3.03, 9.15, 4.02], "Cl106": [-0.28, -0.16, 4.55]}}]}